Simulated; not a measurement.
{"material": "amorphous Hf₆₅Ta₂₅Zr₁₀ oxide", "nominal_atomic_percent": {"Hf": 20.8, "O": 68.0, "Ta": 8.0, "Zr": 3.2}, "how_its_cells_were_made": "The learned potential PET-MAD-S 1.6 cooled 6 melts of about 100 atoms (starting temperature 4300 to 4500 K) at 95 to 99 K/ps, with its pressure corrected to DFT's, to 45% of their starting temperature, and then to 300 K in a few ps. VASP, in r²SCAN+rVV10 without spin, then relaxed each glass's atoms and volume at 0 K. Springs kept the hot anions from pairing. So fast a quench leaves more disorder than a real glass has, and the composition may really crystallise or unmix.", "cell": "Number 3 of 6. One cell's values scatter about the glass's.", "atoms_in_the_cell": {"Hf": 21, "O": 68, "Ta": 8, "Zr": 3}, "structure": {"method": "A learned potential's quench, last relaxed in r²SCAN+rVV10 by our DFT code.", "cubic_cell_side_angstrom": 10.664, "positions_angstrom": {"Hf": [[1.64, 9.73, 6.77], [10.38, 6.48, 6.23], [6.51, 6.09, 8.39], [2.12, 7.8, 4.15], [8.04, 1.88, 9.97], [0.19, 9.9, 10.34], [5.01, 8.52, 1.96], [3.05, 2.42, 6.77], [5.21, 3.43, 9.91], [7.41, 8.88, 4.32], [5.9, 0.46, 7.42], [2.76, 2.5, 1.95], [10.66, 3.51, 4.69], [2.49, 1.51, 9.57], [0.46, 5.76, 2.39], [1.59, 4.47, 9.43], [7.22, 6.22, 1.11], [8.57, 8.95, 7.28], [7.03, 9.41, 9.96], [3.66, 9.37, 9.73], [5.62, 2.88, 4.65]], "O": [[6.72, 4.04, 8.4], [5.29, 5.02, 4.22], [7.16, 7.99, 8.33], [3.3, 9.36, 5.57], [1.27, 2.59, 8.14], [3.68, 7.9, 0.37], [8.88, 2.78, 8.31], [3.01, 5.92, 9.43], [7.78, 0.03, 8.35], [4.42, 1.19, 5.38], [6.1, 1.7, 9.04], [3.72, 0.75, 8.03], [1.71, 1.2, 3.23], [7.98, 6.16, 9.88], [2.73, 8.48, 8.14], [6.55, 2.76, 0.64], [7.04, 9.84, 6.09], [1.9, 0.9, 5.93], [1.83, 3.43, 5.5], [9.79, 1.98, 3.4], [10.43, 5.14, 9.42], [1.63, 2.81, 0.16], [5.55, 5.52, 10.26], [9.04, 9.99, 3.93], [6.12, 7.43, 5.09], [9.61, 2.23, 6.0], [3.24, 6.47, 5.47], [10.54, 10.36, 1.57], [9.78, 7.29, 7.96], [1.6, 5.5, 0.68], [9.08, 8.88, 9.88], [0.59, 7.64, 2.93], [8.9, 7.74, 5.58], [7.53, 3.82, 4.78], [0.74, 7.97, 10.21], [1.17, 9.77, 4.38], [3.9, 4.11, 0.87], [1.23, 0.03, 8.58], [4.09, 0.82, 2.7], [9.49, 6.37, 1.15], [6.79, 8.12, 0.78], [4.74, 6.48, 7.65], [2.79, 6.21, 2.77], [7.18, 4.68, 2.42], [6.21, 9.77, 2.98], [5.36, 9.59, 8.7], [9.02, 2.92, 0.83], [4.12, 1.77, 0.27], [3.51, 3.28, 8.73], [9.86, 0.93, 9.71], [3.39, 9.06, 3.11], [4.01, 3.18, 3.36], [0.82, 5.66, 4.57], [6.68, 2.17, 6.4], [1.53, 3.86, 2.93], [5.12, 9.96, 0.49], [5.17, 6.52, 1.91], [6.81, 1.95, 3.12], [1.27, 7.8, 6.16], [7.64, 7.08, 3.14], [1.5, 5.47, 7.47], [7.31, 5.51, 6.52], [10.22, 10.1, 6.87], [7.51, 0.32, 0.51], [9.65, 4.62, 6.17], [9.61, 4.49, 3.19], [2.3, 10.48, 0.07], [4.29, 3.74, 5.99]], "Ta": [[6.88, 5.86, 4.48], [7.96, 3.6, 6.79], [9.88, 6.85, 9.95], [3.56, 5.95, 0.77], [3.1, 0.12, 4.25], [8.3, 3.15, 2.5], [10.54, 0.17, 3.32], [2.94, 6.71, 7.38]], "Zr": [[5.77, 1.0, 1.52], [10.31, 1.37, 7.7], [3.04, 4.72, 4.36]]}}, "density": {"method": "The volume that VASP's r²SCAN+rVV10 gave after the learned potential's quench.", "known_error": "It was 4% from the measured density (root mean square) in 45 oxide glasses and dense films.", "g_per_cm3": 8.98}, "thermal_conductivity": {"method": "Calculated by the harmonic theory of Allen and Feldman, in r²SCAN+rVV10 without spin, by our plane-wave PAW DFT code. That relaxed the cell's atoms again at its volume, to 0.003 eV/Å, and found its force constants by perturbation theory, at 500 eV and Γ. They were interpolated to 4×4×4 wavevectors, with the long-ranged forces of the Born charges. A mode's diffusivity sums its couplings to the others by the heat flux, and we gave that sum's delta function a Gaussian's standard deviation of 1.1 meV, which is four spacings of the lower half of the modes. The modes have Bose–Einstein statistics, and the structure is frozen at every temperature. Anharmonicity, the long free paths of sound waves, any electrons' heat and a film's interfaces are left out.", "known_error": "It usually reads low, and it failed its check on films. For about 55 bulk oxide glasses at room temperature, it gave a median 0.8 of the measured value, and 0.65 to 1.1 for eight in ten. About a quarter of those were measured as diffusivities, which we multiplied by our own heat capacities. For 19 oxide and nitride films the median was 0.8 too, but that range was 0.5 to 1.6, and it predicted the changes between one laboratory's films no better than assuming none. In–Zn and In–Ga–Zn oxides read 0.45 to 0.75, and no oxide of Hf or Zr could be checked. Other temperatures are nearly unchecked, and the cold values can be much lower still, as Si₃N₄'s was at 100 K.", "at_300_k_w_per_m_k": 0.825, "along_x_y_and_z_at_300_k_w_per_m_k": [0.784, 0.864, 0.827], "by_temperature_w_per_m_k": {"100 K": 0.397, "150 K": 0.553, "200 K": 0.673, "250 K": 0.761, "300 K": 0.825, "400 K": 0.906, "500 K": 0.951, "600 K": 0.978}}, "dielectric_response": {"method": "Perturbation theory in r²SCAN+rVV10 by our DFT code, on a shifted 2×2×2 mesh, with the ions' part from the harmonic modes at Γ. One soft mode can dominate that part in a cell.", "known_error": "These weren't themselves checked against measurements. In 356 oxide cells both constants were a median 2% above those of a method in VASP, whose static constant erred by about 25% against measured oxides. That one was 1.6 to 1.8 times too high for five of nine films with much La or Zr, and only 0.4 to 0.6 of the four highest measured constants, those of Nb₂O₅, SrTa₂O₆, LaLuO₃ and a bismuth borate.", "electronic_dielectric_constant": 4.56, "static_dielectric_constant": 20.1, "mean_born_charges_e": {"Hf": 5.1, "O": -2.49, "Ta": 5.91, "Zr": 5.11}}, "run_times": ["r²SCAN+rVV10 relaxation, perturbation theory with a field and Allen–Feldman sums in our DFT code (100 atoms): 740 s on 16 vCPUs (AMD EPYC)."]}